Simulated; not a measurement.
{"formula": "Sr2IrPd3Sn4", "space_group": "P-4m2", "property": "surface energy and work function", "of": {"face": "(0 0 1)", "terminations": ["half a plane of Sr, with Sn at 1.36 Å beneath it as cut", "half a plane of Sr, with Pd at 1.32 Å beneath it as cut"]}, "method": {"name": "r²SCAN on a slab", "program": "dft", "known_error": "In our r²SCAN tests, work functions were 0.2 eV too low on average and up to 0.7 (37 faces of 16 crystals), and five elements' mean surface energies within 21% of measurement; compounds' are untested."}, "notes": ["The surface stress is rough: in our test on one face of a metal, it went from 0.8 to 1.9 N/m with the mesh and the thickness.", "The cut leaves half of one plane on each side, and a face that ends in a whole plane can have very different values.", "The cut breaks 19.4 Sr–Sn (3.49 to 3.63 Å), 14.5 Sr–Pd (3.47 to 3.55 Å), 4.8 Pd–Sn (2.68 Å) and 4.8 Sr–Ir (3.55 Å) bonds per nm², for the two new faces together.", "The slab's two sides differ, so its energy and stress are their means, and any pair of numbers is in the order of the terminations.", "The slab is bare and stoichiometric. A learned potential (PET-OMat) chose its cut and starting positions, from which r²SCAN relaxed it, with its middle held. A reconstruction may have been missed, and no other thickness was tried.", "The values leave out spin–orbit coupling."], "values": {"mean_surface_energy_J_per_m2": 0.99, "work_function_eV": [2.18, 1.97], "mean_tensile_surface_stress_averaged_over_directions_N_per_m": -0.4, "outer_atoms_move_out_from_slab_middle_A": [{"Sr": -0.42}, {"Sr": -0.37}]}, "structure": {"cell": {"a": 4.541, "c": 11.115}, "sites": [["Sr", "2g", 0, 0.5, 0.2455], ["Ir", "1a", 0, 0, 0], ["Pd", "1b", 0.5, 0.5, 0], ["Pd", "2g", 0, 0.5, 0.6357], ["Sn", "1c", 0.5, 0.5, 0.5], ["Sn", "1d", 0, 0, 0.5], ["Sn", "2g", 0, 0.5, 0.8766]], "relaxed_in": "r²SCAN", "starting_structure": "a calculated one from the Alexandria database", "slab": {"atoms": 20, "thickness_A": 11.1, "surface_cell": {"a": 6.42, "b": 6.42, "gamma": 90.0}}}, "ground_state": {"method": "r²SCAN", "program": "dft", "energy_above_hull_meV_per_atom": 18, "magnetic_order": "none"}, "notes_on_the_results": {"notes": ["Another cut of this face gives 1.03 J/m², as the mean of its two sides."]}, "run_times": {"this_property": ["The learned potential PET-OMat, first guess at the structure, which DFT may not use (10 atoms): 13 s on 4 vCPUs (Intel Xeon).", "The learned potential PET-OMat, screening and relaxations of candidate slabs, 3 runs (at most 112 atoms): from 30 s (1 face) to 6.0 min (13 faces) on 16 vCPUs (AMD EPYC), summing to 8.1 min.", "r²SCAN relaxation in a fixed cell, 5 runs (cell with vacuum): from 35 s (10 atoms, 64 k-points, 5 steps) to 4.2 min (60 atoms, 12 k-points, 5 steps) on 16 vCPUs (Intel Xeon), summing to 8.3 min.", "r²SCAN single point, 9 runs: from 18 s (10 atoms, 864 k-points) to 6.8 min (60 atoms, 30 k-points, cell with vacuum) on 16 vCPUs (Intel Xeon), summing to 18 min.", "r²SCAN single point (10 atoms, 144 k-points, cell with vacuum): 91 s on 4 vCPUs (Intel Xeon).", "Together these used 9.4 vCPU-hours.", "These runs were for 5 cuts of its faces together."]}}